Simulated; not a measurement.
{"series": "Decomposition of Al(Me-amd)(L)2 in the gas", "what_changes": "the ligand L", "about": "These values are gathered from the members' own records, and the series may have further members that aren't given here. A pair of members is compared in the methods that have both. The methods disagree on it if two put it in opposite orders, each by more than any stated margin, and it's otherwise too close to tell if one is within that margin. Signs are counted likewise. A percentage is null where the mean size is within the margin. Agreement between methods doesn't show that they're right.", "quantities": [{"quantity": "log10 of the forward rate per second of the first step of decomposition, or of a ceiling on it, at 300 °C", "methods_and_checks": ["Single points in Gaussian bases in the DFT code, on PBE0-D3(BJ) structures, for the single steps that a search with the learned potential OrbMol-v2 found likeliest. Saddles have transition-state theory's rates, and bonds that break without one a ceiling, from rejoining at every collision. The rates are for 10 Pa of the vapour in 100 Pa of N2, and are forward ones alone, so less is lost where the products rejoin. Surfaces, chains and routes of several steps aren't counted, and can be far faster. Against 5 measured rates of silanes' and aluminium alkyls' eliminations at high pressure, the rates were off by a mean factor of 18.1 in ωB97M-V, 19.8 in PBE0-D3(BJ) and 86.0 in r²SCAN-D4. As free-energy barriers, in ωB97M-V, 8 differences between them of over 0.2 eV (0.68 on average) were 29% off, and 100% had the right sign. So ωB97M-V missed our pass mark (tenfold, with differences under 50% off and 85% right in sign). No transition metal's rate was checked, nor the slowing at low pressure."], "members": [{"member": "Al(CH3CH(CH2)CH3)2(Me-amd)", "note": "In ωB97M-V at 300 °C the fastest is Al(CH3CH(CH2)CH3)2(Me-amd) → Al(CH3CH(CH2)CH3)(Me-amd)(CH3) + CH3CHCH2, which has the rate of its saddle. It's for single molecules, with no oligomer counted. Its own record has doubts.", "ωB97M-V": -6.9, "PBE0-D3(BJ)": -6.5, "r²SCAN-D4": -4.9, "ωB97M(2)": -7.5, "CCSD(T)": -7.3}, {"member": "Al(Me-amd)(C2H5)2", "note": "In ωB97M-V at 300 °C the fastest is Al(Me-amd)(C2H5)2 → AlH(Me-amd)(C2H5) + C2H4, which has the rate of its saddle. It's for single molecules, with no oligomer counted. Its own record has doubts.", "ωB97M-V": -5.6, "PBE0-D3(BJ)": -5.0, "r²SCAN-D4": -4.1, "ωB97M(2)": -6.0, "CCSD(T)": -5.8}, {"member": "Al(Me-amd)(CH3)2", "note": "In ωB97M-V at 300 °C the fastest is Al(Me-amd)(CH3)2 → AlH(CH3)2 + CH3NC(CH3)NCH2, which has only a ceiling. It's for single molecules, with no oligomer counted. Its own record has doubts.", "ωB97M-V": -8.7, "PBE0-D3(BJ)": -8.6, "r²SCAN-D4": -7.1, "ωB97M(2)": -8.6, "CCSD(T)": -8.3}, {"member": "Al(Me-amd)Cl2", "note": "In ωB97M-V at 300 °C the fastest is Al(Me-amd)Cl2 → Al(CH3)Cl2 + CH3NCNCH3, which has only a ceiling. It's for single molecules, with no oligomer counted. Its own record has doubts.", "ωB97M-V": -9.7, "PBE0-D3(BJ)": -9.0, "r²SCAN-D4": -7.6, "ωB97M(2)": -9.8, "CCSD(T)": -9.7}, {"member": "Al(Me-amd)I2", "note": "In ωB97M-V at 300 °C the fastest is Al(Me-amd)I2 → Al(CH3)I2 + CH3NCNCH3, which has only a ceiling. It's for single molecules, with no oligomer counted. Its own record has doubts.", "ωB97M-V": -9.9, "PBE0-D3(BJ)": -9.2, "r²SCAN-D4": -7.9, "ωB97M(2)": -10.0, "CCSD(T)": -9.9}, {"member": "Al(N(CH3)2)2(Me-amd)", "note": "In ωB97M-V at 300 °C the fastest is Al(N(CH3)2)2(Me-amd) → Al(CH3NC(CH2)NCH3)(N(CH3)2) + HN(CH3)2, which has the rate of its saddle. It's for single molecules, with no oligomer counted. Its own record has doubts.", "ωB97M-V": -4.3, "PBE0-D3(BJ)": -3.3, "r²SCAN-D4": -3.0, "ωB97M(2)": -4.3, "CCSD(T)": -4.2}, {"member": "AlH2(Me-amd)", "note": "In ωB97M-V at 300 °C the fastest is AlH2(Me-amd) → AlH(CH3NC(CH2)NCH3) + H2, which has the rate of its saddle. It's for single molecules, with no oligomer counted. Its own record has doubts.", "ωB97M-V": -7.9, "PBE0-D3(BJ)": -6.8, "r²SCAN-D4": -6.2, "ωB97M(2)": -8.2, "CCSD(T)": -7.9}], "agreement": {"margin": 0.5, "all methods": {"on_each_member's_sign": {"agree": 7, "disagree": 0}, "on_each_pair's_order": {"agree": 17, "disagree": 0, "too_close_to_tell": 4}}, "PBE0-D3(BJ) against ωB97M-V": {"on_each_member's_sign": {"agree": 7, "disagree": 0}, "on_each_pair's_order": {"agree": 18, "disagree": 0, "too_close_to_tell": 3}, "mean_difference": 0.657, "mean_absolute_difference_as_percent_of_the_mean_size": 8.7, "mean_absolute_difference_in_changes_between_members_as_percent_of_their_mean_size": 16.0}, "r²SCAN-D4 against ωB97M-V": {"on_each_member's_sign": {"agree": 7, "disagree": 0}, "on_each_pair's_order": {"agree": 19, "disagree": 0, "too_close_to_tell": 2}, "mean_difference": 1.74, "mean_absolute_difference_as_percent_of_the_mean_size": 23.0, "mean_absolute_difference_in_changes_between_members_as_percent_of_their_mean_size": 14.2}, "ωB97M(2) against ωB97M-V": {"on_each_member's_sign": {"agree": 7, "disagree": 0}, "on_each_pair's_order": {"agree": 19, "disagree": 0, "too_close_to_tell": 2}, "mean_difference": -0.2, "mean_absolute_difference_as_percent_of_the_mean_size": 3.0, "mean_absolute_difference_in_changes_between_members_as_percent_of_their_mean_size": 11.6}, "CCSD(T) against ωB97M-V": {"on_each_member's_sign": {"agree": 7, "disagree": 0}, "on_each_pair's_order": {"agree": 19, "disagree": 0, "too_close_to_tell": 2}, "mean_difference": -0.0143, "mean_absolute_difference_as_percent_of_the_mean_size": 2.1, "mean_absolute_difference_in_changes_between_members_as_percent_of_their_mean_size": 11.2}}}]}